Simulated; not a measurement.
{"formula": "Y2PtAuIn4", "space_group": "Amm2", "property": "Bader charges", "method": {"name": "r²SCAN, with Bader's analysis of the density", "program": "our DFT code", "known_error": "In our tests on over 100 crystals, our DFT code's and VASP's mean charges of an element differed by 0.01 e in the median, and by about 0.3 e at most, in perchlorates, where our DFT code's match a calculation with all the electrons."}, "notes": ["A Bader charge is not an oxidation state: in a salt it's usually smaller, and in an alloy it also counts how the atoms share the space.", "Our own script averages the atoms' charges, and gives any maximum of the density on a bond between two like atoms of a non-metal or metalloid to those atoms.", "Electrons between the atoms, as in an electride, count as an atom's unless the density has a maximum there.", "The values leave out spin–orbit coupling."], "values": {"mean_charges_e": {"Y": 1.67, "Pt": -1.7, "Au": -1.53, "In": -0.03}, "mean_basin_volumes_Å3": {"Y": 16.9, "Pt": 27.0, "Au": 26.9, "In": 22.7}}, "structure": {"cell": {"a": 7.411, "b": 4.524, "c": 10.651}, "sites": [["Y", "2a", 0, 0, 0], ["Y", "2b", 0.5, 0, 0.1534], ["Pt", "2a", 0, 0, 0.2847], ["Au", "2b", 0.5, 0, 0.8665], ["In", "4c", 0.1976, 0, 0.7095], ["In", "4c", 0.2953, 0, 0.4419]], "relaxed_in": "r²SCAN", "starting_structure": "a calculated one from the Open Quantum Materials Database"}, "ground_state": {"method": "r²SCAN", "program": "our DFT code", "energy_above_hull_meV_per_atom": 23, "magnetic_order": "none"}, "run_times": {"this_property": ["Our DFT code, r²SCAN single point with Bader charges (8 atoms, 540 k-points): 44 s on 4 vCPUs (AMD EPYC)."]}}